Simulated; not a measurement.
{"material": "amorphous SiO₂/largely crystalline HfO₂ with an oxide layer of 75% Ba and 25% V", "family": "dipole layers between amorphous silica and largely crystalline hafnia", "design": {"dopant": "V", "codopant": "Ba", "share": 75}, "added_cations_1e14_per_cm2": {"Ba": 5.44, "V": 1.81}, "method": "Learned potentials made this structure. NEP89 quenched the two films, and PET-MAD relaxed them, and then, with every mass set to 25 u, melted the middle of the stack at 5000 K, held it at 3200 K for 4.5 ps, cooled it to 1400 K in 9 ps and then to 100 K, and relaxed it. r²SCAN at 500 eV (PAW, Γ point, dipole correction) then relaxed it for up to 12 steps, towards 0.12 eV/Å. Atoms tagged 0 stayed where the potentials put them, and those tagged 2 moved as one body. The undoped stacks' and crystalline oxides' values were calculated beforehand in the DFT code, with the same PAW files. A threshold shift is the vacuum step of a blank, which is the same stack with a layer of HfO₂, less this stack's.", "check_against_measurements": "This method missed its check: for six elements, differences between mean shifts were 0.32 V off, where 0.25 was allowed and predicting no change gives 0.44. That supports a large change's direction, and not its size. The other quantities are unchecked. No measured shift was compared for Ba. No measured shift was compared for V.", "limits": "There is no silicon channel, gate metal or fixed charge, and the layer was put at the interface by hand. The potentials have no explicit long-range electrostatics. PET-MAD's energies favour large dipoles more than r²SCAN's do, so it probably exaggerates differences between layers. The slab's free faces can set its gap. The melt's height is fixed by an assumed volume for each oxide, which the added thickness mostly repeats.", "note": "This is one small glass. Its step scatters from glass to glass by 0.6 to 1.2 V, depending on the layer, so only the mean of many is a prediction. A state's shares are as the DFT code divides it among the atoms, and another division would give other shares.", "zero_of_the_shifts": "The blank only adds HfO₂ to HfO₂, which should shift nothing, yet its vacuum step lies 0.26 ± 0.05 V from that of the stack with no layer, for an unknown cause. So the zero of these shifts is unsure by about that much, and those from the blank were mostly more negative than the measured ones.", "threshold_shift_of_all_cells_V": {"mean": -1.229, "standard_error": 0.091, "cells": 128, "mean_from_the_stack_with_no_layer": -0.965}, "r2SCAN": {"vacuum_step_hafnia_less_silica_eV": -0.452, "slab_gap_eV": 2.87, "highest_filled_state_shares": {"Si": 0.0, "O": 0.95, "Hf": 0.05, "Ba": 0.0, "V": 0.0}, "lowest_empty_state_shares": {"Si": 0.01, "O": 0.29, "Hf": 0.0, "Ba": 0.02, "V": 0.68}, "threshold_shift_V": -1.461, "largest_force_left_eV_per_angstrom": 0.088, "dopants": {"Ba": {"effective_coordination_number": 5.55, "oxygen_bond_angstrom": 2.704, "share_of_its_oxygens_on_Si": 0.36, "share_of_its_oxygens_on_Hf": 0.64}, "V": {"effective_coordination_number": 3.91, "oxygen_bond_angstrom": 1.717, "share_of_its_oxygens_on_Si": 0.25, "share_of_its_oxygens_on_Hf": 0.38}}, "Si_O_Si_bridges": 45, "oxygens_on_one_Si": 7, "O_O_bonds": 0}, "structure_from_the_learned_potentials": {"cell_angstrom": [10.5, 10.5, 30.0], "elements": "Si Si O O O O Si Si O Si Si Si O O Si O O O O O Si Si Si O Si Si O O Si Si O Si O O O O O Si Si O O O O O O O O O O O Si O Si O O O Si O O O Si O O O O O O O O Si Si O O O O O O O O Hf Hf O Hf Hf O O Hf O O Hf Hf O O O Hf O O O O O O O Hf O O Hf Hf Hf Hf O O Hf Hf O O O Hf Hf O O O O O O Hf O O Hf Hf O O O O Hf O O Hf O O O Hf O Hf O Ba O O O O O Ba Ba O O Ba O Ba Ba V V O O O", "tags": "0101000101110111110101010110000011101111000110111011010110100001100110101222221122222221122112121212111111122221122122211121221212122111112211111111111111111111111", "positions_angstrom": [[0.085, 1.847, 6.448], [1.191, 8.385, 9.583], [5.733, 1.923, 9.11], [3.159, 4.824, 13.999], [9.48, 2.924, 5.816], [9.494, 8.159, 6.387], [8.336, 3.964, 6.443], [3.594, 9.509, 10.911], [6.788, 7.422, 6.158], [2.902, 2.0, 11.055], [6.954, 1.871, 10.224], [5.068, 8.51, 13.349], [6.843, 3.628, 5.869], [4.029, 5.125, 11.507], [5.48, 5.844, 11.62], [3.661, 0.628, 10.715], [6.551, 4.954, 12.453], [7.802, 7.996, 10.84], [8.656, 5.58, 6.339], [5.234, 7.168, 12.488], [0.212, 9.227, 6.739], [0.345, 3.383, 11.305], [4.4, 2.756, 8.715], [5.522, 7.973, 19.123], [8.275, 7.118, 6.819], [7.634, 6.674, 9.922], [2.019, 9.255, 10.656], [4.267, 8.167, 5.376], [3.259, 9.254, 6.126], [3.869, 7.798, 8.495], [1.657, 8.867, 6.015], [5.261, 3.991, 6.13], [7.413, 2.179, 16.103], [8.495, 5.526, 10.718], [3.369, 2.678, 12.484], [4.216, 2.88, 5.504], [3.917, 9.323, 12.493], [7.46, 0.002, 12.566], [8.081, 4.368, 11.88], [3.434, 3.083, 9.96], [1.594, 2.156, 5.898], [10.28, 0.24, 6.252], [2.362, 7.375, 8.922], [6.074, 6.188, 10.114], [9.389, 7.634, 12.97], [8.092, 7.309, 8.44], [8.397, 1.545, 9.521], [1.267, 2.0, 11.191], [7.204, 3.275, 10.94], [3.715, 9.208, 7.697], [8.255, 0.984, 15.324], [8.891, 9.933, 11.979], [5.203, 6.975, 6.055], [9.453, 3.327, 12.114], [8.313, 3.641, 8.024], [6.458, 9.389, 13.237], [9.195, 8.397, 11.543], [0.012, 2.103, 8.049], [10.434, 7.953, 10.562], [4.516, 6.73, 7.495], [3.172, 1.799, 6.175], [5.078, 5.465, 5.43], [3.427, 1.845, 7.786], [1.449, 4.462, 11.954], [10.268, 3.701, 9.831], [3.462, 0.288, 5.619], [4.916, 3.97, 7.742], [4.438, 8.484, 9.932], [6.658, 0.728, 11.35], [9.313, 2.744, 8.917], [3.032, 4.308, 12.504], [0.502, 9.185, 8.357], [0.466, 4.351, 15.93], [4.379, 4.376, 22.811], [1.902, 2.621, 24.569], [4.712, 6.126, 24.623], [9.961, 2.618, 24.623], [1.903, 6.123, 24.57], [5.782, 9.681, 20.828], [1.615, 4.346, 20.48], [3.269, 9.622, 23.096], [7.151, 9.624, 24.567], [5.856, 7.872, 24.197], [0.605, 4.368, 24.198], [4.379, 0.874, 22.812], [1.851, 7.873, 22.61], [0.604, 7.869, 24.197], [4.786, 9.743, 17.284], [8.311, 6.134, 21.018], [0.607, 0.869, 24.199], [8.52, 9.622, 23.096], [2.935, 4.582, 18.931], [6.846, 6.678, 14.556], [9.631, 0.87, 22.811], [3.878, 2.682, 18.712], [7.102, 7.869, 22.61], [4.837, 2.294, 16.95], [1.902, 9.621, 24.569], [5.374, 4.064, 19.281], [7.153, 6.124, 24.57], [2.353, 3.059, 17.118], [3.024, 9.599, 20.974], [7.011, 4.459, 20.431], [8.169, 4.757, 18.828], [0.441, 4.742, 18.559], [1.621, 7.9, 20.362], [1.651, 0.912, 20.522], [3.268, 6.125, 23.096], [5.854, 0.872, 24.198], [4.711, 9.622, 24.623], [7.149, 2.621, 24.568], [4.42, 6.104, 19.264], [6.992, 7.928, 20.525], [9.962, 6.12, 24.621], [1.851, 4.372, 22.613], [3.06, 8.047, 18.79], [8.518, 2.619, 23.097], [8.519, 6.12, 23.096], [4.709, 2.625, 24.624], [8.289, 9.622, 20.986], [3.081, 2.686, 20.874], [4.73, 6.338, 17.226], [9.629, 4.368, 22.812], [7.86, 2.603, 20.85], [3.269, 2.624, 23.096], [7.101, 0.871, 22.612], [0.568, 2.578, 20.195], [5.854, 4.373, 24.199], [6.199, 0.853, 17.264], [7.099, 4.373, 22.613], [5.383, 1.136, 19.257], [1.852, 0.874, 22.611], [9.63, 7.871, 22.809], [9.568, 6.187, 19.374], [2.234, 6.168, 16.595], [3.042, 6.246, 20.871], [7.124, 0.697, 20.489], [2.831, 0.831, 18.882], [4.38, 7.874, 22.809], [9.961, 9.619, 24.622], [4.341, 9.702, 19.41], [0.487, 6.047, 20.844], [3.439, 8.065, 16.671], [5.843, 6.132, 20.704], [5.345, 4.43, 15.383], [4.49, 8.25, 14.846], [7.887, 1.041, 13.735], [8.284, 7.72, 18.941], [8.733, 5.048, 13.456], [1.905, 9.086, 16.082], [9.992, 9.455, 17.752], [9.38, 2.714, 17.994], [0.474, 7.48, 18.769], [9.258, 6.839, 15.568], [6.859, 7.802, 16.818], [9.819, 0.994, 15.737], [1.142, 6.444, 14.25], [1.967, 1.092, 15.408], [1.544, 4.657, 17.131], [8.442, 6.585, 14.13], [7.795, 0.645, 18.562], [7.456, 10.195, 15.995], [0.624, 9.771, 20.12]]}, "structure_after_r2SCAN": {"cell_angstrom": [10.5, 10.5, 30.0], "elements": "Si Si O O O O Si Si O Si Si Si O O Si O O O O O Si Si Si O Si Si O O Si Si O Si O O O O O Si Si O O O O O O O O O O O Si O Si O O O Si O O O Si O O O O O O O O Si Si O O O O O O O O Hf Hf O Hf Hf O O Hf O O Hf Hf O O O Hf O O O O O O O Hf O O Hf Hf Hf Hf O O Hf Hf O O O Hf Hf O O O O O O Hf O O Hf Hf O O O O Hf O O Hf O O O Hf O Hf O Ba O O O O O Ba Ba O O Ba O Ba Ba V V O O O", "tags": "0101000101110111110101010110000011101111000110111011010110100001100110101222221122222221122112121212111111122221122122211121221212122111112211111111111111111111111", "positions_angstrom": [[0.085, 1.847, 6.448], [1.23, 8.398, 9.564], [5.733, 1.923, 9.11], [3.027, 5.301, 13.781], [9.48, 2.924, 5.816], [9.494, 8.159, 6.387], [8.336, 3.964, 6.443], [3.616, 9.627, 10.863], [6.788, 7.422, 6.158], [2.875, 2.163, 11.074], [6.947, 1.852, 10.22], [5.244, 8.682, 13.235], [6.843, 3.628, 5.869], [3.938, 5.359, 11.332], [5.428, 5.969, 11.529], [3.605, 0.763, 10.749], [6.428, 5.021, 12.367], [7.888, 7.944, 10.884], [8.656, 5.58, 6.339], [5.273, 7.27, 12.467], [0.212, 9.227, 6.739], [0.305, 3.498, 11.245], [4.4, 2.756, 8.715], [5.971, 8.962, 18.923], [8.275, 7.118, 6.819], [7.638, 6.676, 9.908], [2.041, 9.292, 10.648], [4.267, 8.167, 5.376], [3.259, 9.254, 6.126], [3.869, 7.798, 8.495], [1.657, 8.867, 6.015], [5.261, 3.991, 6.13], [7.693, 2.752, 15.546], [8.413, 5.468, 10.68], [3.289, 2.965, 12.47], [4.216, 2.88, 5.504], [4.048, 9.454, 12.415], [7.664, 0.039, 12.454], [7.986, 4.362, 11.888], [3.45, 3.174, 9.936], [1.594, 2.156, 5.898], [10.28, 0.24, 6.252], [2.362, 7.375, 8.922], [6.048, 6.31, 10.041], [9.653, 7.567, 12.915], [8.092, 7.309, 8.44], [8.402, 1.571, 9.531], [1.247, 2.123, 11.18], [7.112, 3.197, 11.056], [3.715, 9.208, 7.697], [8.61, 1.49, 15.029], [9.073, 9.883, 11.908], [5.203, 6.975, 6.055], [9.426, 3.389, 12.054], [8.313, 3.641, 8.024], [6.66, 9.485, 13.19], [9.316, 8.335, 11.507], [0.012, 2.103, 8.049], [10.51, 7.868, 10.504], [4.516, 6.73, 7.495], [3.172, 1.799, 6.175], [5.078, 5.465, 5.43], [3.427, 1.845, 7.786], [1.374, 4.639, 11.767], [10.248, 3.764, 9.762], [3.462, 0.288, 5.619], [4.916, 3.97, 7.742], [4.437, 8.56, 9.905], [6.745, 0.614, 11.245], [9.313, 2.744, 8.917], [2.914, 4.611, 12.364], [0.502, 9.185, 8.357], [1.034, 5.017, 15.769], [4.869, 5.436, 22.603], [2.392, 3.681, 24.36], [5.202, 7.186, 24.414], [10.451, 3.679, 24.415], [2.393, 7.184, 24.361], [6.282, 10.703, 20.609], [2.029, 5.308, 20.306], [3.759, 10.683, 22.887], [7.641, 10.685, 24.359], [6.346, 8.932, 23.989], [1.095, 5.428, 23.99], [4.869, 1.934, 22.604], [2.341, 8.934, 22.402], [1.094, 8.93, 23.989], [5.152, 10.659, 17.02], [8.822, 7.181, 20.795], [1.097, 1.929, 23.99], [9.01, 10.682, 22.887], [3.33, 5.558, 18.757], [7.153, 7.071, 14.378], [10.121, 1.931, 22.602], [4.381, 3.659, 18.542], [7.592, 8.93, 22.402], [5.476, 3.327, 16.838], [2.392, 10.681, 24.36], [5.807, 5.064, 19.214], [7.643, 7.185, 24.362], [3.055, 4.038, 16.88], [3.528, 10.64, 20.78], [7.502, 5.503, 20.245], [8.526, 5.889, 18.564], [0.82, 5.66, 18.319], [2.063, 8.913, 20.187], [2.125, 1.946, 20.341], [3.758, 7.186, 22.888], [6.344, 1.932, 23.99], [5.201, 10.682, 24.414], [7.639, 3.681, 24.359], [4.871, 7.069, 19.174], [7.463, 8.971, 20.307], [10.452, 7.18, 24.412], [2.341, 5.433, 22.404], [3.485, 9.038, 18.643], [9.008, 3.679, 22.888], [9.009, 7.18, 22.887], [5.199, 3.686, 24.416], [8.778, 10.715, 20.707], [3.553, 3.691, 20.678], [5.103, 7.242, 17.151], [10.119, 5.428, 22.604], [8.321, 3.667, 20.686], [3.759, 3.685, 22.887], [7.591, 1.932, 22.403], [1.019, 3.579, 20.06], [6.344, 5.434, 23.991], [6.63, 1.723, 17.041], [7.589, 5.434, 22.404], [5.817, 2.074, 19.051], [2.342, 1.935, 22.402], [10.12, 8.931, 22.6], [10.043, 7.21, 19.134], [2.648, 7.016, 16.416], [3.517, 7.284, 20.711], [7.594, 1.78, 20.265], [3.271, 1.839, 18.664], [4.87, 8.934, 22.601], [10.451, 10.68, 24.414], [4.804, 10.686, 19.228], [0.965, 7.06, 20.598], [3.841, 8.966, 16.584], [6.342, 7.174, 20.549], [5.202, 5.385, 15.192], [4.73, 8.512, 14.744], [8.174, 1.152, 13.491], [8.723, 8.748, 18.701], [8.538, 4.957, 13.47], [2.347, 9.877, 15.758], [10.268, 10.674, 17.876], [9.412, 4.134, 17.007], [0.897, 8.552, 18.554], [9.454, 6.69, 15.533], [7.308, 8.418, 16.6], [10.172, 1.715, 15.38], [1.594, 7.511, 14.194], [2.262, 1.978, 15.267], [2.034, 5.506, 17.003], [8.678, 6.548, 14.065], [8.234, 1.894, 18.3], [7.952, 10.829, 16.003], [1.106, 10.768, 20.068]]}, "run_times": ["melt and quench of 2 cells with the learned potential PET-MAD, 64 runs (163 atoms): 2,195 to 5,053 s each on 4 vCPUs (AMD EPYC, Intel Xeon).", "r²SCAN relaxation, 128 runs (163 atoms): 127 to 901 s each on 16 vCPUs (AMD EPYC, Intel Xeon).", "HSE06 single point, 4 runs (163 atoms): 440 to 866 s each on 16 vCPUs (AMD EPYC, Intel Xeon)."]}